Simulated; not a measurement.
{"formula": "Ag2TeSe2", "space_group": "C2/m", "property": "band gap", "method": {"name": "HSE06, without phonons or spin–orbit coupling, but for the values that name the coupling", "program": "dft", "known_error": "In our tests HSE06 closed several narrow gaps, of up to 0.3 eV, and an optical one of 0.75 eV. A zero can also be false where the real crystal has a lower symmetry."}, "notes": ["The calculation keeps the crystal's symmetry, so it could miss a gap that needs orbitals or charges to order, or atoms to pair."], "values": {"band_gap_eV": 0.0, "band_gap_with_spin_orbit_eV": 0.0}, "structure": {"cell": {"a": 8.122, "b": 3.854, "c": 7.768, "beta": 99.73}, "sites": [["Ag", "4i", 0.1648, 0, 0.5956], ["Te", "2a", 0, 0, 0], ["Se", "4i", 0.4789, 0, 0.732]], "relaxed_in": "r²SCAN+rVV10", "starting_structure": "a calculated one from the Alexandria database"}, "ground_state": {"method": "r²SCAN+rVV10", "program": "dft", "energy_above_hull_meV_per_atom": 86, "band_gap_eV": 0.0, "band_gap_with_spin_orbit_eV": 0.0, "magnetic_order": "none"}, "notes_on_the_results": {"notes": ["When HSE06 is made self-consistent with spin–orbit coupling, there is still no gap."]}, "run_times": {"this_property": ["HSE06 single point with band energies (5 atoms, 144 k-points, bands at 8 k-points): 86 s on 16 vCPUs (AMD EPYC).", "HSE06 single point (5 atoms, 144 k-points): 16 s on 16 vCPUs (AMD EPYC 9R45).", "r²SCAN+SOC single point with band energies (5 atoms, 240 k-points, with a search for the band edges over many further k-points): 12 s on 16 vCPUs (AMD EPYC).", "HSE06+SOC single point with band energies (5 atoms, 144 k-points, bands at 2 k-points): 7.7 min on 16 vCPUs (AMD EPYC).", "r²SCAN single point, 2 runs (5 atoms): 8 s (72 k-points) and 18 s (784 k-points) on 4 vCPUs (AMD EPYC).", "r²SCAN single point with band energies (5 atoms, 384 k-points, bands at 533 k-points): 11 s on 16 vCPUs (AMD EPYC).", "Together these used 2.6 vCPU-hours."]}}